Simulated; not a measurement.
{"material": "amorphous SiO₂/largely crystalline HfO₂ with an oxide layer of 50% Gd and 50% La, at 10.9×10¹⁴ cations/cm²", "family": "thinner and thicker dipole layers between amorphous silica and largely crystalline hafnia", "design": {"dopant": "Gd", "codopant": "La", "share": 50, "cations": 12}, "added_cations_1e14_per_cm2": {"Gd": 5.44, "La": 5.44}, "method": "Learned potentials made this structure. NEP89 quenched the two films, and PET-MAD relaxed them, and then, with every mass set to 25 u, melted the middle of the stack at 5000 K, held it at 3200 K for 4.5 ps, cooled it to 1400 K in 9 ps and then to 100 K, and relaxed it. r²SCAN in VASP at 420 eV (PAW, Γ point, dipole correction) then relaxed it for up to 12 steps, towards 0.12 eV/Å. Atoms tagged 0 stayed where the potentials put them, and those tagged 2 moved as one body. A threshold shift is the vacuum step of a blank, which is the same stack with a layer of HfO₂, less this stack's. The learned potential is poor for open 4f shells, so it melted Y in place of Gd, and only the DFT relaxation tells the two apart. There Gd is trivalent, with its 4f electrons held in the core, so their levels are left out of the gap. Our DFT code has no PAW file of Eu, Gd or Yb with 4f in the core, so VASP calculated these cells. The undoped ones are our DFT code's. The blank's layer has as many cations as this one. What HSE06 adds to the blank is taken from a blank with eight. No cell was tested for whether bonds still join the silica to the hafnia.", "check_against_measurements": "At this dose the method failed its check. With La, Al and Y, mean shifts from the blank were 0.37 V off, where predicting no shift gives 0.29, though the three came out in the measured order. From the stack with no layer, which wasn't the check's zero, they were 0.20 V off. The measured values were interpolated or scaled from other doses, and the other elements and quantities are unchecked at this one. Measured with Gd alone, in other stacks: about −0.35 V from a cap of unknown dose, though +0.11 V without the gate's silicon overlayer (Caraveo-Frescas et al., Applied Physics Letters, 2012). Measured with La alone, in other stacks: −55 mV for each 10¹⁴/cm² (Suarez-Segovia et al., IEEE Electron Device Letters), and −0.35 V from a cap of unknown dose (Sato et al., VLSI Symposium 2008).", "limits": "There is no silicon channel, gate metal or fixed charge, and the layer was put at the interface by hand. The potentials have no explicit long-range electrostatics. PET-MAD's energies favour large dipoles more than r²SCAN's do, so it probably exaggerates differences between layers. The slab's free faces can set its gap. The melt's height is fixed by an assumed volume for each oxide, which the added thickness mostly repeats.", "note": "This is one small glass. Its step scatters from glass to glass by 0.6 to 1.2 V, depending on the layer, so only the mean of many is a prediction. A state's shares are of its weight inside VASP's PAW spheres, and another division would give other shares.", "zero_of_the_shifts": "The blank only adds HfO₂ to HfO₂, which should shift nothing, yet its vacuum step lies 0.41 ± 0.05 V from that of the stack with no layer, for an unknown cause. So the zero of these shifts is unsure by about that much, and those from the blank were mostly more negative than the measured ones.", "threshold_shift_of_all_cells_V": {"mean": -0.717, "standard_error": 0.077, "cells": 127, "mean_from_the_stack_with_no_layer": -0.307}, "r2SCAN": {"vacuum_step_hafnia_less_silica_eV": -0.765, "slab_gap_eV": 3.638, "highest_filled_state_shares": {"Si": 0.0, "O": 0.86, "Hf": 0.01, "La": 0.12, "Gd": 0.0}, "lowest_empty_state_shares": {"Si": 0.0, "O": 0.21, "Hf": 0.77, "La": 0.0, "Gd": 0.01}, "threshold_shift_V": -1.087, "largest_force_left_eV_per_angstrom": 0.159, "dopants": {"Gd": {"effective_coordination_number": 5.27, "oxygen_bond_angstrom": 2.283, "share_of_its_oxygens_on_Si": 0.42, "share_of_its_oxygens_on_Hf": 0.46}, "La": {"effective_coordination_number": 5.44, "oxygen_bond_angstrom": 2.45, "share_of_its_oxygens_on_Si": 0.33, "share_of_its_oxygens_on_Hf": 0.52}}, "Si_O_Si_bridges": 42, "oxygens_on_one_Si": 12, "O_O_bonds": 0}, "structure_from_the_learned_potentials": {"cell_angstrom": [10.5, 10.5, 31.0], "elements": "Si O O O O O O Si O Si O O Si O Si Si O O O O O O O Si O Si Si Si O Si O O Si O Si O O O Si Si O O O O O O Si Si O O O O O O Si Si O O O O O Si Si O O O O Si O Si O Si Hf O O Hf O O Hf Hf Hf O O Hf O O Hf O O O O O O Hf Hf O O Hf O O O O O O O O Hf O O Hf O O Hf Hf O O Hf O O O O O O Hf O Hf O O O Hf O O O Hf Hf Hf Hf O O O O O Hf Hf O O O O La O O Gd Gd Gd La O La Gd O Gd O O O O O O La O Gd O La O La O", "tags": "111010101010111010011001010101100011111010010110000111001101001101000001211112221112221121212212111211121112221221221211222121111212212121212222111111111111111111111111111111", "positions_angstrom": [[8.762, 1.826, 12.482], [2.448, 10.158, 11.644], [7.226, 4.025, 17.393], [4.388, 4.452, 6.225], [2.67, 5.455, 13.434], [7.135, 4.186, 6.158], [3.709, 2.596, 12.488], [8.097, 5.47, 6.534], [7.712, 3.001, 12.52], [2.338, 1.19, 5.97], [6.325, 1.285, 9.982], [5.652, 2.505, 7.602], [5.46, 8.131, 9.738], [9.178, 6.23, 10.703], [0.043, 7.863, 13.77], [0.326, 8.301, 8.594], [5.63, 5.262, 14.227], [5.387, 7.601, 8.203], [7.51, 8.94, 7.136], [6.627, 9.221, 10.077], [5.694, 6.696, 10.503], [2.685, 3.723, 7.937], [7.8, 0.941, 7.727], [0.425, 3.061, 10.706], [9.202, 10.196, 5.581], [6.752, 0.067, 11.007], [0.176, 9.542, 5.912], [2.834, 7.017, 13.48], [9.549, 5.746, 5.833], [3.375, 3.282, 11.07], [0.171, 7.94, 12.112], [5.148, 8.707, 5.941], [6.307, 1.23, 8.374], [0.181, 9.492, 7.526], [2.64, 8.78, 10.848], [7.257, 4.671, 10.474], [9.573, 8.443, 9.622], [2.937, 7.629, 11.992], [8.674, 5.054, 9.706], [5.132, 10.328, 6.197], [5.896, 10.402, 12.381], [1.743, 5.409, 5.997], [5.978, 4.854, 8.439], [1.813, 3.838, 11.12], [0.517, 6.892, 7.804], [3.419, 2.197, 9.831], [5.754, 5.148, 10.003], [0.481, 6.482, 6.23], [0.49, 7.967, 5.444], [2.345, 2.781, 5.512], [3.814, 0.568, 5.652], [4.087, 8.844, 10.102], [1.608, 8.436, 9.62], [10.271, 2.247, 11.946], [2.765, 4.144, 6.367], [6.256, 7.944, 6.872], [9.746, 3.93, 10.042], [9.621, 6.616, 14.194], [8.501, 5.274, 8.109], [8.143, 8.203, 12.028], [6.557, 0.323, 5.534], [7.849, 10.387, 6.465], [9.373, 7.815, 11.114], [5.935, 6.779, 16.45], [1.267, 0.123, 5.34], [0.867, 2.159, 9.458], [5.297, 0.058, 7.823], [2.272, 2.344, 8.683], [1.971, 1.234, 7.553], [5.749, 4.013, 7.048], [7.004, 6.656, 6.254], [5.582, 6.769, 14.847], [9.823, 2.191, 25.225], [7.242, 0.442, 21.986], [6.736, 3.888, 22.071], [9.902, 6.305, 21.865], [1.828, 0.547, 22.06], [3.425, 3.939, 25.652], [1.982, 7.438, 24.13], [4.573, 5.688, 25.218], [3.472, 1.304, 16.258], [8.436, 4.164, 14.858], [4.681, 6.575, 21.243], [9.821, 5.69, 25.233], [5.823, 5.689, 23.633], [5.865, 0.438, 25.599], [0.576, 2.059, 21.413], [1.673, 3.742, 21.939], [8.673, 7.441, 25.66], [3.328, 2.384, 17.976], [8.676, 0.447, 25.66], [6.348, 9.105, 20.038], [8.674, 3.938, 25.655], [4.572, 9.185, 25.223], [8.21, 9.532, 20.919], [0.572, 9.183, 23.648], [4.149, 10.372, 17.706], [8.264, 3.959, 19.19], [8.678, 5.117, 20.974], [0.616, 3.941, 25.598], [7.58, 7.412, 22.003], [9.571, 1.524, 16.93], [9.827, 2.586, 19.794], [3.1, 9.187, 23.836], [1.46, 1.361, 19.668], [3.185, 4.952, 19.182], [1.122, 9.312, 21.244], [8.352, 2.191, 23.836], [0.616, 0.44, 25.598], [7.238, 7.44, 24.126], [2.868, 10.378, 14.923], [3.424, 7.438, 25.65], [9.823, 9.189, 25.235], [6.57, 5.77, 21.445], [8.351, 9.192, 23.849], [3.097, 5.688, 23.834], [10.268, 0.64, 18.595], [0.579, 2.189, 23.642], [4.431, 1.716, 20.745], [9.965, 0.198, 21.2], [0.571, 5.693, 23.646], [3.103, 2.187, 23.841], [5.866, 3.945, 25.598], [6.216, 2.063, 21.396], [3.425, 0.436, 25.654], [4.596, 8.282, 20.236], [9.764, 8.105, 21.033], [3.528, 4.873, 16.413], [9.679, 5.126, 18.152], [7.239, 0.441, 24.132], [1.791, 7.497, 22.008], [8.35, 5.691, 23.845], [5.864, 7.435, 25.594], [10.362, 7.188, 18.793], [7.236, 3.941, 24.126], [3.373, 0.922, 19.342], [4.571, 2.188, 25.23], [3.072, 9.522, 20.319], [5.825, 2.195, 23.648], [0.678, 9.078, 19.204], [0.615, 7.44, 25.608], [5.826, 9.184, 23.641], [1.987, 3.938, 24.125], [1.988, 0.437, 24.127], [8.668, 7.695, 17.893], [0.595, 5.951, 20.318], [10.002, 9.258, 14.425], [2.007, 2.502, 15.484], [6.771, 9.096, 17.569], [1.186, 6.866, 17.406], [8.238, 0.488, 11.602], [7.794, 9.533, 13.773], [5.001, 5.348, 17.963], [2.636, 5.521, 21.126], [7.437, 2.29, 15.716], [1.602, 7.734, 14.317], [8.458, 5.89, 16.286], [3.849, 0.456, 13.002], [4.904, 2.066, 15.165], [0.39, 0.82, 15.249], [4.523, 4.396, 10.721], [4.114, 7.479, 14.497], [6.855, 7.548, 14.247], [6.602, 5.378, 19.534], [4.392, 7.594, 18.456], [8.519, 10.185, 19.042], [1.726, 4.233, 17.597], [7.073, 10.299, 15.744], [3.758, 3.965, 14.439], [8.969, 1.201, 13.985], [7.829, 5.309, 12.98], [7.074, 2.413, 19.711], [2.589, 8.554, 16.776], [1.265, 0.082, 17.133]]}, "structure_after_r2SCAN": {"cell_angstrom": [10.5, 10.5, 31.0], "elements": "Si O O O O O O Si O Si O O Si O Si Si O O O O O O O Si O Si Si Si O Si O O Si O Si O O O Si Si O O O O O O Si Si O O O O O O Si Si O O O O O Si Si O O O O Si O Si O Si Hf O O Hf O O Hf Hf Hf O O Hf O O Hf O O O O O O Hf Hf O O Hf O O O O O O O O Hf O O Hf O O Hf Hf O O Hf O O O O O O Hf O Hf O O O Hf O O O Hf Hf Hf Hf O O O O O Hf Hf O O O O La O O Gd Gd Gd La O La Gd O Gd O O O O O O La O Gd O La O La O", "tags": "111010101010111010011001010101100011111010010110000111001101001101000001211112221112221121212212111211121112221221221211222121111212212121212222111111111111111111111111111111", "positions_angstrom": [[8.746, 1.681, 12.401], [2.407, 10.223, 11.601], [6.94, 3.752, 17.279], [4.388, 4.452, 6.225], [2.668, 5.367, 13.18], [7.135, 4.186, 6.158], [3.644, 2.51, 12.449], [8.097, 5.47, 6.534], [7.689, 2.855, 12.394], [2.338, 1.19, 5.97], [6.323, 1.266, 9.979], [5.652, 2.505, 7.602], [5.423, 8.125, 9.734], [9.296, 6.114, 10.673], [-0.038, 7.662, 13.77], [0.326, 8.301, 8.594], [5.508, 5.05, 14.242], [5.387, 7.601, 8.203], [7.51, 8.94, 7.136], [6.623, 9.18, 10.035], [5.583, 6.683, 10.498], [2.685, 3.723, 7.937], [7.8, 0.941, 7.727], [0.384, 2.981, 10.691], [9.202, 10.196, 5.581], [6.764, 0.019, 10.957], [0.176, 9.542, 5.912], [2.782, 6.925, 13.368], [9.549, 5.746, 5.833], [3.342, 3.247, 11.053], [0.107, 7.874, 12.13], [5.148, 8.707, 5.941], [6.307, 1.23, 8.374], [0.181, 9.492, 7.526], [2.619, 8.844, 10.82], [7.23, 4.714, 10.469], [9.566, 8.378, 9.621], [2.884, 7.697, 11.964], [8.67, 4.992, 9.696], [5.132, 10.328, 6.197], [5.928, 10.348, 12.346], [1.743, 5.409, 5.997], [5.978, 4.854, 8.439], [1.769, 3.786, 11.078], [0.517, 6.892, 7.804], [3.423, 2.176, 9.809], [5.709, 5.143, 9.998], [0.481, 6.482, 6.23], [0.49, 7.967, 5.444], [2.345, 2.781, 5.512], [3.814, 0.568, 5.652], [4.078, 8.891, 10.094], [1.608, 8.466, 9.596], [10.272, 2.144, 11.945], [2.765, 4.144, 6.367], [6.256, 7.944, 6.872], [9.64, 3.778, 10.039], [9.553, 6.388, 14.135], [8.501, 5.274, 8.109], [8.058, 7.995, 11.96], [6.557, 0.323, 5.534], [7.849, 10.387, 6.465], [9.35, 7.701, 11.091], [5.683, 6.61, 16.423], [1.267, 0.123, 5.34], [0.854, 2.122, 9.428], [5.297, 0.058, 7.823], [2.272, 2.344, 8.683], [1.971, 1.234, 7.553], [5.749, 4.013, 7.048], [7.004, 6.656, 6.254], [5.453, 6.579, 14.802], [9.274, 1.923, 25.102], [6.767, 0.178, 21.859], [6.167, 3.636, 21.963], [9.344, 6.086, 21.771], [1.335, 0.281, 21.954], [2.876, 3.671, 25.529], [1.434, 7.17, 24.007], [4.024, 5.42, 25.095], [3.231, 1.121, 16.22], [8.32, 3.946, 14.801], [4.266, 6.348, 21.054], [9.272, 5.422, 25.111], [5.274, 5.421, 23.51], [5.316, 0.17, 25.477], [0.109, 1.805, 21.317], [1.187, 3.47, 21.846], [8.124, 7.173, 25.538], [2.995, 2.198, 17.916], [8.127, 0.179, 25.537], [5.959, 8.811, 19.896], [8.125, 3.67, 25.533], [4.023, 8.917, 25.101], [7.784, 9.338, 20.748], [0.024, 8.915, 23.526], [3.9, 10.182, 17.636], [7.879, 3.702, 19.104], [8.239, 4.756, 20.952], [0.067, 3.673, 25.476], [7.186, 7.086, 21.903], [9.336, 1.3, 16.809], [9.389, 2.312, 19.665], [2.552, 8.919, 23.713], [1.036, 1.169, 19.602], [2.735, 4.736, 19.079], [0.66, 9.066, 21.111], [7.803, 1.923, 23.714], [0.068, 0.172, 25.476], [6.689, 7.172, 24.004], [2.625, 10.234, 14.872], [2.876, 7.17, 25.528], [9.275, 8.921, 25.113], [6.119, 5.499, 21.314], [7.802, 8.924, 23.726], [2.548, 5.42, 23.712], [9.906, 0.432, 18.508], [0.03, 1.921, 23.52], [3.995, 1.345, 20.622], [9.515, -0.042, 21.068], [0.022, 5.425, 23.524], [2.554, 1.919, 23.719], [5.317, 3.677, 25.476], [5.739, 1.795, 21.293], [2.876, 0.168, 25.532], [4.177, 8.066, 20.091], [9.281, 7.866, 20.826], [3.147, 4.808, 16.303], [9.322, 4.916, 18.108], [6.69, 0.173, 24.009], [1.294, 7.28, 21.905], [7.801, 5.423, 23.723], [5.316, 7.167, 25.472], [9.96, 6.972, 18.711], [6.687, 3.673, 24.004], [2.912, 0.664, 19.197], [4.023, 1.92, 25.108], [2.611, 9.25, 20.177], [5.277, 1.927, 23.525], [0.227, 8.902, 19.069], [0.066, 7.172, 25.485], [5.277, 8.916, 23.519], [1.438, 3.67, 24.003], [1.439, 0.169, 24.005], [8.321, 7.502, 17.767], [0.099, 5.73, 20.266], [9.903, 9.019, 14.491], [1.8, 2.367, 15.413], [6.418, 8.917, 17.441], [0.807, 6.674, 17.334], [8.286, 0.367, 11.471], [7.695, 9.33, 13.741], [4.604, 5.163, 17.904], [2.145, 5.291, 21.048], [7.24, 2.091, 15.582], [1.53, 7.509, 14.287], [8.136, 5.663, 16.246], [3.852, 0.384, 13.05], [4.651, 1.844, 15.068], [0.262, 0.639, 15.161], [4.508, 4.349, 10.722], [4.053, 7.352, 14.384], [6.79, 7.302, 14.259], [6.286, 5.18, 19.406], [3.954, 7.381, 18.315], [8.095, 10.034, 18.902], [1.33, 4.048, 17.443], [6.769, 10.142, 15.609], [3.527, 3.833, 14.383], [8.856, 1.005, 13.893], [7.786, 5.156, 12.946], [6.627, 2.234, 19.656], [2.252, 8.339, 16.714], [1.134, -0.023, 17.145]]}, "run_times": ["melt and quench of 2 cells with the learned potential PET-MAD, 64 runs (174 atoms): 2,532 to 4,941 s each on 4 vCPUs (AMD EPYC, Intel Xeon).", "r²SCAN relaxation in VASP, 127 runs (174 atoms): 2,236 to 8,205 s each on 16 vCPUs (AMD EPYC, Intel Xeon).", "HSE06 single point in VASP, 4 runs (174 atoms): 1,864 to 2,504 s each on 16 vCPUs (AMD EPYC, Intel Xeon)."]}